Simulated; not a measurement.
{"formula": "Cs2I4O11", "space_group": "P2_1/c", "property": "point defect", "of": {"defect": "Cs vacancy", "site": ["Cs", "4e", 0.1247, 0.2459, 0.0606]}, "method": {"name": "HSE06 supercell at one k-point, with the atoms held where r²SCAN left them after a search in PBEsol, and corrected for its size", "program": "VASP 6.6.1, with our DFT code for the band gap and the permittivities, and pydefect 0.10.1 for the correction"}, "notes": ["Each charge's spin was chosen at a k-point that splits degenerate levels, and in PBEsol unless another came close there, so a higher one may be the true one. Only the nearest neighbours are listed, so longer bonds may be left out.", "The remaining notes are on the crystal's structure and ground state.", "The gap in r²SCAN is typically 20 to 30% too narrow, by our tests."], "caution": "Some of these results are doubtful; see the notes after them.", "values": {"host_band_gap_eV": 4.33, "stable_charges": [3, -1], "transition_levels": [{"charges": "+3/-1", "above_valence_band_eV": 1.15, "below_conduction_band_eV": 3.18}]}, "structure": {"cell": {"a": 12.818, "b": 7.474, "c": 16.241, "beta": 121.85}, "sites": [["Cs", "4e", 0.1247, 0.2459, 0.0606], ["Cs", "4e", 0.37, 0.2474, 0.4288], ["I", "4e", 0.009, 0.5166, 0.2343], ["I", "4e", 0.2324, 0.7207, 0.731], ["I", "4e", 0.27, 0.7232, 0.4953], ["I", "4e", 0.4929, 0.037, 0.738], ["O", "4e", 0.0613, 0.7455, 0.7202], ["O", "4e", 0.0776, 0.5317, 0.8936], ["O", "4e", 0.1074, 0.1147, 0.2501], ["O", "4e", 0.1583, 0.6781, 0.6033], ["O", "4e", 0.1635, 0.548, 0.4208], ["O", "4e", 0.2371, 0.5387, 0.2347], ["O", "4e", 0.3286, 0.7066, 0.9201], ["O", "4e", 0.3867, 0.1142, 0.2433], ["O", "4e", 0.3975, 0.0349, 0.6078], ["O", "4e", 0.3979, 0.5791, 0.5774], ["O", "4e", 0.4109, 0.7452, 0.7521]], "relaxed_in": "r²SCAN", "starting_structure": "a measured one from the Crystallography Open Database"}, "ground_state": {"method": "r²SCAN", "program": "our DFT code", "energy_above_hull_meV_per_atom": 0, "magnetic_order": "none"}, "notes_on_the_results": {"notes": ["Charges from +3 to −1 were calculated, in a supercell of 136 atoms whose images lie 14.8 Å apart. There, at one mean-value k-point, away from Γ, VASP relaxed 17 defect structures with PBEsol, and then, with r²SCAN, the best at each charge that the defect held. A relaxation stops, often at its first step in the second functional, once it is predicted to gain under 4 meV more in the first or 8 meV in the second, and that gain is counted. One that runs out of steps may have up to 50 meV left. The size correction (after Kumagai and Oba) uses a static permittivity of 9 to 34 by axis. Of two sites it is on the one that is lowest at a charge of −1, by 0.00 eV in PBEsol. Its other charges were started only there, and on another site its levels may differ.", "VASP then ran HSE06 on five of the defect's structures and on the perfect cell, with the atoms held. Those are the states that were stable in r²SCAN or might become so, and the hybrid hasn't tested any other charge. The valence-band top is the perfect cell's highest level, moved by r²SCAN's step from its k-point to the true top, and the gap of 4.3 eV is HSE06's by our DFT code. These values leave out spin–orbit coupling, which narrows the ground state's gap by 0.07 eV.", "As the Fermi level rises through the gap, the defect's charge goes from +3 to −1. (+3/−1) lies 1.15 eV above the valence-band top and 3.18 eV below the conduction-band bottom. It takes more than one electron at once (negative U), and there the charge +2 lies 1.52 eV higher, +1 lies 1.71 eV higher and 0 lies 0.91 eV higher.", "Counting from the valence-band top, the study from r²SCAN's energies, in the same gap, has (+3/−1) at 1.10 eV.", "At a charge of −1, its 10 nearest O (at first 3.21 to 3.87 Å away) move by up to 0.2 Å outwards. At a charge of +3, with two unpaired electrons and 100% of the atoms' spin on two O, one O atom nearby moves 2.6 Å towards the site, and then has 1 O at 1.22 Å, while one other O atom moves 2.5 Å towards the site.", "At a charge of +3, HSE06 leaves a force of 1.1 eV/Å, net of any in the perfect cell, on an atom, so that state might gain up to some tenths of an eV by relaxing.", "HSE06 often makes so wide a gap too narrow, by a few tenths of an eV or, in the widest, by over 2 eV, so levels may lie further from one edge or both than is given, and one just inside the true gap may be missed."], "on_the_method": {"known_error": "This sort of defect wasn't checked systematically, but donors' levels deeper than 0.1 eV were 0.3 eV from measured ones on average, and anion vacancies' 0.5 eV."}}, "run_times": {"this_property": ["Our DFT code, r²SCAN single point (68 atoms, 12 k-points): 31 s on 16 vCPUs (Intel Xeon).", "Our DFT code, HSE06 single point with band energies (68 atoms, 4 k-points, bands at 2 k-points): 6.9 min on 32 vCPUs (Intel Xeon).", "Our DFT code, r²SCAN single point with band energies (68 atoms, 16 k-points, bands at 4 k-points): 35 s on 16 vCPUs (Intel Xeon).", "Our DFT code, r²SCAN DFPT Γ-point phonons, permittivity and Born charges with their ground state (68 atoms, 12 k-points, further k-points of its own for the field's response): 17 min on 16 vCPUs (Intel Xeon).", "pydefect, finite-size charge corrections, 31 runs: 2 to 4 s each on 4 vCPUs, summing to 72 s.", "Its runs, timed or not, include those on the perfect crystal, and the semilocal search for the defect's structures."]}}